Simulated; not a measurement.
{"formula": "CaYCuSe3", "space_group": "Cmcm", "property": "band gap under pressure", "method": {"name": "r²SCAN, from cells of slightly less and more volume with the shape and atoms relaxed, at 0 K", "program": "dft", "known_error": "In our tests of r²SCAN on nine mostly stiff crystals without moments, the gap's dE/d ln V was on average 1.0 eV from the measured one and its dE/dP 7 meV per GPa, though a soft crystal's error per GPa can be many times that."}, "notes": ["The remaining notes are on the crystal's structure and ground state.", "r²SCAN puts Cu's and Ag's filled d levels too high, so such a compound's gap is typically 0.6 to 1.1 eV too narrow, and can close."], "caution": "Some of these results are doubtful; see the notes after them.", "values": {"gap_slope_with_pressure_meV_per_GPa": -13.2, "gap_slope_with_log_volume_eV": 0.7, "least_direct_gap_slope_with_log_volume_eV": -0.27, "hydrostatic_bulk_modulus_GPa": 53.2}, "structure": {"cell": {"a": 3.994, "b": 13.166, "c": 10.63}, "sites": [["Ca", "4c", 0, 0.2432, 0.25], ["Y", "4a", 0, 0, 0], ["Cu", "4c", 0, 0.5245, 0.25], ["Se", "4c", 0, 0.9126, 0.25], ["Se", "8f", 0, 0.3579, 0.5735]], "relaxed_in": "r²SCAN", "starting_structure": "a calculated one, made by putting other elements into a structure from the Materials Project or the Crystallography Open Database and relaxing it with the learned potential PET-OMat"}, "ground_state": {"method": "r²SCAN", "program": "dft", "energy_above_hull_meV_per_atom": 0, "band_gap_eV": 1.31, "magnetic_order": "none"}, "notes_on_the_results": {"notes": ["With 2% less and more volume (steps of 0.02 in ln V), and the shape and atoms relaxed, the pressure changes by +1.11 and −1.02 GPa, which is a bulk modulus of 53.2 GPa. Each 1% of volume changes a by 0.25%, b by 0.38% and c by 0.37%.", "The r²SCAN gap changes by −15 meV when squeezed and by +13 meV when stretched, so dE/d ln V is 0.70 eV and dE/dP is −13.2 meV per GPa.", "The least direct gap changes by +5 meV when squeezed and by −6 meV when stretched, so its dE/d ln V is −0.27 eV and its dE/dP is 5.2 meV per GPa.", "In this method a strain lowers the structure's energy, so it is mechanically unstable, and these results are for it with its symmetry kept.", "A slope of under 1 eV in the volume is within the method's error, so even its sign is unsure."]}, "run_times": {"this_property": ["r²SCAN relaxation in a fixed cell, 6 runs (12 atoms, 180 k-points): from 8 s (1 step) to 20 s (4 steps) on 16 vCPUs (AMD EPYC), summing to 89 s.", "r²SCAN single point with band energies, 3 runs (12 atoms, 48 k-points, bands at 31 k-points): 17 s each on 4 vCPUs (AMD EPYC), summing to 51 s.", "Together these used 27 vCPU-minutes."]}}